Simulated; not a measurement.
{"formula": "Fe6SiB2", "space_group": "Immm", "property": "plasma frequency and Fermi velocity", "method": {"name": "r²SCAN", "program": "The DFT code and BoltzTraP2 26.3.1", "known_error": "In our tests on 28 metals, its plasma frequencies missed the measured ones by 13% in the median and were mostly too high, most of all in the magnets Fe and FeSn, at 1.7 and 2.6 times the measured."}, "notes": ["BoltzTraP2 interpolated the bands from 3736 irreducible k-points. The sums over the Fermi surface are at 300 K, without spin–orbit coupling. The plasma frequency is Drude's, unscreened. All electrons are taken to have one mean free path λ, which isn't calculated. Correlations that make electrons heavier are left out.", "These are the figures of the magnetic order that is given, and can change much with that order.", "The remaining notes are on the crystal's structure and ground state.", "r²SCAN puts the magnetic metals Cr, Fe and Co too low in energy beside many of their compounds, so one that has been made can seem unstable, most of all where that element is among its competing phases.", "r²SCAN can give a metal moments that are too large, or that the real one lacks, and can choose the wrong order."], "structure": {"cell": {"a": 6.641, "b": 6.911, "c": 7.832}, "sites": [["Fe", "8l", 0, 0.212, 0.2473], ["Fe", "8m", 0.3003, 0, 0.3233], ["Fe", "8n", 0.2893, 0.1949, 0], ["Si", "2a", 0, 0, 0], ["Si", "2c", 0.5, 0.5, 0], ["B", "4g", 0, 0.357, 0], ["B", "4j", 0.5, 0, 0.1146]], "relaxed_in": "r²SCAN", "starting_structure": "a calculated one from the Alexandria database"}, "values": {"plasma_frequency_eV": 3.39, "rms_fermi_velocity_1e5_m_per_s": 2.67, "resistivity_times_mean_free_path_1e-16_ohm_m2": 14.2, "lowest_plasma_frequency_eV": 3.12, "highest_plasma_frequency_eV": 3.75, "resistivity_times_mean_free_path_along_best_axis_1e-16_ohm_m2": 12.1, "resistivity_times_mean_free_path_along_worst_axis_1e-16_ohm_m2": 15.7, "spin_polarisation_of_current_percent": 60}, "ground_state": {"method": "r²SCAN", "program": "dft", "energy_above_hull_meV_per_atom": 73, "magnetic_order": "ferromagnetic"}, "notes_on_the_results": {"notes": ["The plasma frequency is 3.75 eV along b, 3.26 along c and 3.12 along a, with a root mean square of 3.39.", "The resistivity times λ is 12.1 × 10⁻¹⁶ Ω m² along b, 15.5 along c and 15.7 along a, with a harmonic mean of 14.2.", "The mean plasma frequency is 3.03 eV for the majority spin and 1.51 eV for the minority spin, which add in squares. In these sums the two spins have 0.18 and 0.43 states per eV and atom, with root-mean-square velocities of 4.37 and 1.42 × 10⁵ m/s. With one relaxation time, the current's spin polarisation is 60%, in favour of the majority spin."]}, "run_times": {"this_property": ["r²SCAN single point with band energies, 30 runs (18 atoms, 8×8×8 k-mesh, spin-polarised): from 29 s (bands at 160 k-points) to 65 s (bands at 216 k-points) on 16 vCPUs, summing to 21 min.", "BoltzTraP2, band interpolation and Boltzmann transport, 4 runs (18 atoms, 17 bands): from 7 s (77 irreducible k-points) to 19 s (1,331 irreducible k-points) on 4 vCPUs (AMD EPYC), summing to 44 s.", "BoltzTraP2, band interpolation and Boltzmann transport (18 atoms, 17 bands, 3,736 irreducible k-points): 52 s on 32 vCPUs (Intel Xeon).", "Together these used 6.2 vCPU-hours."]}}